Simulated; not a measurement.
{"formula": "Sr3MgIn2", "space_group": "Cmmm", "property": "orbital make-up of the electronic states", "method": {"name": "r²SCAN, with Löwdin's projections of the states", "program": "our DFT code", "known_error": "In our tests on 61 crystals, our DFT code and VASP agreed within 0.05 eV on a centre and 1 point on a share nine times in ten, but another choice of orbitals often changes a share by 10 to 60% of itself, and typically moves a centre by 0.1 eV, or by 0.3 for an early metal's d and 0.7 for a metal's p."}, "notes": ["Our DFT code projects the states on free atoms' orbitals, made orthogonal by Löwdin's method, and our own script averages over energy, so counts and shares are approximate.", "A shell's centre is the mean energy of the middle 80% of its filled states, over all its element's atoms, and its marks are the means around their 10% and 90% points. Its count includes its share of the bonds, so a formally empty shell has one too.", "Energies are from the Fermi level, and states are counted down to −17 eV. A shell may have gaps between its marks, so its centre is a mean and needn't be a level. Weight in a distant band can pull a mark far out, and the centre too.", "Densities of states are of both spins, and are converged to about 5%, except beside narrow peaks and in dips. Those at the Fermi level are averaged over about 0.1 eV, so beside a steep edge they take in its tail.", "The rest of the states lies in shells that aren't named, such as most elements' outer s, or in no orbital, as between the atoms. Most metals' empty p shells aren't projected on, so their neighbours' counts and shares take in part of that weight.", "The empty d shell of Sr is projected on for the shares, and not for the counts.", "The d shell of Sr is wide enough to take in part of the neighbours' states, so its weight at the Fermi level can be too high.", "These states are calculated without spin–orbit coupling, which would split In 5p."], "values": {"filled_shells": {"In 5s": {"electrons_per_atom": 1.7, "centre_eV": -5.09, "lower_mark_eV": -6.0, "upper_mark_eV": -2.8}, "In 5p": {"electrons_per_atom": 3.0, "centre_eV": -1.09, "lower_mark_eV": -2.8, "upper_mark_eV": -0.2}}, "states_at_the_fermi_level_per_eV_per_atom": 0.64, "mean_states_per_eV_per_atom_in_ranges_from_the_fermi_level": {"−1.5 to 0 eV": 0.72, "−0.3 to 0 eV": 0.7, "0 to 0.3 eV": 0.62, "0 to 1.5 eV": 0.52}, "shares_at_the_fermi_level_percent": {"Sr 4d": 43, "In 5p": 42, "In 5s": 1, "the rest": 13}, "states_at_the_fermi_level_per_eV_per_atom_of_its_element": {"Sr 4d": 0.55, "In 5s": 0.026, "In 5p": 0.81}}, "structure": {"cell": {"a": 5.802, "b": 17.459, "c": 4.066}, "sites": [["Sr", "2a", 0, 0, 0], ["Sr", "4i", 0, 0.3273, 0], ["Mg", "2c", 0.5, 0, 0.5], ["In", "4j", 0, 0.1594, 0.5]], "relaxed_in": "r²SCAN", "starting_structure": "a calculated one from the Alexandria database"}, "ground_state": {"method": "r²SCAN", "program": "our DFT code", "energy_above_hull_meV_per_atom": 40, "magnetic_order": "none"}, "notes_on_the_results": {"notes": ["Within 1.5 eV of the Fermi level the density of states, per eV and atom and averaged over about 0.1 eV, is highest (0.87) at −1.05 eV. It stays above half of that from −1.58 to +0.47 eV, which reaches beyond those 1.5 eV. Within 1.5 eV of the Fermi level it is lowest (0.39) at +0.70 eV."]}, "run_times": {"this_property": ["Our DFT code, r²SCAN single point with density of states, 2 runs (6 atoms, 441 k-points, 2,304-point k-mesh for the density of states): 19 to 23 s each on 16 vCPUs (AMD EPYC).", "Of these, the runs added for the analysis of the shells (methods run: r²SCAN) used 6.1 vCPU-minutes.", "Of these, the runs added for the analysis of the Fermi level (methods run: r²SCAN) used 5.1 vCPU-minutes.", "A calculation may also rest on runs that weren't added for it."]}}